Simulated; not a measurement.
{"formula": "Na2HgO2", "space_group": "I4/mmm", "property": "point defect", "of": {"defect": "Hg on Na's site"}, "method": {"name": "HSE06 supercell at one k-point, with the atoms held where r²SCAN left them after a search in PBEsol, and corrected for its size", "program": "VASP 6.6.1, with our DFT code for the band gap and the permittivities, and pydefect 0.10.1 for the correction"}, "notes": ["Charges from +1 to −1 were calculated, in a supercell of 60 atoms whose images lie 9.8 Å apart. There, at one mean-value k-point, away from Γ, VASP relaxed twelve defect structures with PBEsol, and then, with r²SCAN, the best at each charge that the defect held. A relaxation stops, often at its first step in the second functional, once it is predicted to gain under 4 meV more in the first or 8 meV in the second, and that gain is counted. One that runs out of steps may have up to 50 meV left. The size correction (after Kumagai and Oba) uses a static permittivity of 5.8 to 7.3 by axis.", "Only the nearest neighbours are listed, so longer bonds may be left out.", "The remaining notes are on the crystal's structure and ground state.", "The gap in r²SCAN is typically 20 to 30% too narrow, by our tests."], "caution": "Some of these results are doubtful; see the notes after them.", "structure": {"cell": {"a": 3.388, "c": 13.296}, "sites": [["Na", "4e", 0, 0, 0.3229], ["Hg", "2a", 0, 0, 0], ["O", "4e", 0, 0, 0.1487]], "relaxed_in": "r²SCAN", "starting_structure": "a measured one from the Crystallography Open Database"}, "values": {"host_band_gap_eV": 2.96, "stable_charges": null, "transition_levels": [{"charges": "+1/0", "above_valence_band_eV": null, "below_conduction_band_eV": null}, {"charges": "0/-1", "above_valence_band_eV": null, "below_conduction_band_eV": null}]}, "ground_state": {"method": "r²SCAN", "program": "our DFT code", "energy_above_hull_meV_per_atom": 0, "magnetic_order": "none"}, "notes_on_the_results": {"notes": ["VASP then ran HSE06 on three of the defect's structures and on the perfect cell, with the atoms held. Those are the states that were stable in r²SCAN or might become so, and the hybrid hasn't tested any other charge. The valence-band top is the perfect cell's highest level, moved by r²SCAN's step from its k-point to the true top, and the gap of 3.0 eV is HSE06's by our DFT code. These values leave out spin–orbit coupling, which narrows the ground state's gap by 0.09 eV.", "As the Fermi level rises through the gap, the defect's charge seems to go from +1 to 0, then −1. (+1/0) isn't settled: at a charge of 0, the study in r²SCAN, with self-interaction taken out, traps its electron, and the hybrid binds it less than that study does, and by under 0.6 eV if at all, on a structure from that study. Whatever that state's energy, the charges +1 and −1 cross 2.43 eV above the valence-band top and 0.53 eV below the conduction-band bottom, so the donor level is at least that deep. (0/−1) isn't settled: at a charge of 0, the study in r²SCAN, with self-interaction taken out, traps its electron, and the hybrid binds it less than that study does, and by under 0.6 eV if at all, on a structure from that study. The charge of −1 may not be stable at all, since the state at a charge of 0 may lie lower.", "Counting from the valence-band top, the study from r²SCAN's energies, in the same gap, has (+1/0) at 1.73 eV; (0/−1) unsettled at 2.89 eV. That study's energy at a charge of 0 isn't plain r²SCAN's, whose self-interaction tends to spread a carrier. The trapped electron's energy is taken from its orbital, as calculated in the same structure without that carrier. Not all of that study's levels are settled.", "At a charge of +1, it has 5 O at 2.36 Å, where Na had 5 O at 2.32 to 2.43 Å. At a charge of −1, it has 4 O at 2.72 Å and 4 Hg at 2.91 Å, where Na had 5 O at 2.32 to 2.43 Å (of which 1 O is now 3.44 Å away), and lies 1.0 Å off the site.", "With self-interaction taken out, the study in r²SCAN traps an electron 1.22 eV from the conduction-band bottom, at a charge of 0. Methods can differ by half an eV or more on such a carrier, even on one structure.", "These further numbers aren't settled. A state at a charge of 0 isn't counted, since a carrier is bound less than in r²SCAN with its self-interaction taken out. If it is counted, then by HSE06's own states, at +1, 0 and −1, (+1/0) lies 0.56 eV below the conduction-band bottom, and (0/−1) lies 0.49 eV below the conduction-band bottom.", "HSE06 often makes so wide a gap too narrow, by a few tenths of an eV or, in the widest, by over 2 eV, so levels may lie further from one edge or both than is given, and one just inside the true gap may be missed.", "The remaining notes are on the crystal's structure and ground state.", "Learned potentials relaxed some other structures of this formula and put them higher, and DFT didn't calculate them, so one may still be lower."], "on_the_method": {"known_error": "This sort of defect wasn't checked systematically, but donors' levels deeper than 0.1 eV were 0.3 eV from measured ones on average, and anion vacancies' 0.5 eV."}}, "run_times": {"this_property": ["Our DFT code, r²SCAN single point (5 atoms, 147 k-points): 3 s on 4 vCPUs (AMD EPYC).", "Our DFT code, HSE06 single point with band energies, 2 runs (5 atoms, 147 k-points): 14 s (bands at 1 k-point) and 19 s (bands at 2 k-points) on 16 vCPUs (AMD EPYC).", "Our DFT code, r²SCAN single point with band energies (5 atoms, 243 k-points, bands at 4 k-points): 5 s on 4 vCPUs (AMD EPYC).", "Our DFT code, r²SCAN DFPT Γ-point phonons, permittivity and Born charges with their ground state (5 atoms, 243 k-points, further k-points of its own for the field's response): 24 s on 4 vCPUs (AMD EPYC).", "pydefect, finite-size charge corrections, 17 runs: 2 to 3 s each on 4 vCPUs, summing to 45 s.", "Its runs, timed or not, include those on the perfect crystal, and the semilocal search for the defect's structures."]}}